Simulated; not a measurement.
{"formula": "YAu2In4", "space_group": "P2_1/m", "property": "plasma frequency and Fermi velocity", "method": {"name": "r²SCAN", "program": "The DFT code and BoltzTraP2 26.3.1", "known_error": "In our tests on 28 metals, its plasma frequencies missed the measured ones by 13% in the median and were mostly too high, most of all in the magnets Fe and FeSn, at 1.7 and 2.6 times the measured."}, "notes": ["BoltzTraP2 interpolated the bands from 1340 irreducible k-points. The sums over the Fermi surface are at 300 K, without spin–orbit coupling. The plasma frequency is Drude's, unscreened. All electrons are taken to have one mean free path λ, which isn't calculated. Correlations that make electrons heavier are left out."], "structure": {"cell": {"a": 7.666, "b": 4.502, "c": 9.658, "beta": 107.6}, "sites": [["Y", "2e", 0.1719, 0.25, 0.2886], ["Au", "2e", 0.7219, 0.25, 0.923], ["Au", "2e", 0.7256, 0.25, 0.4422], ["In", "2e", 0.0924, 0.25, 0.6236], ["In", "2e", 0.0961, 0.25, 0.9286], ["In", "2e", 0.5058, 0.25, 0.6315], ["In", "2e", 0.5338, 0.25, 0.1307]], "relaxed_in": "r²SCAN", "starting_structure": "a calculated one from the Alexandria database"}, "values": {"plasma_frequency_eV": 3.58, "rms_fermi_velocity_1e5_m_per_s": 6.52, "resistivity_times_mean_free_path_1e-16_ohm_m2": 26.5, "lowest_plasma_frequency_eV": 3.05, "highest_plasma_frequency_eV": 4.28, "resistivity_times_mean_free_path_along_best_axis_1e-16_ohm_m2": 19.0, "resistivity_times_mean_free_path_along_worst_axis_1e-16_ohm_m2": 34.3}, "ground_state": {"method": "r²SCAN", "program": "dft", "energy_above_hull_meV_per_atom": 43, "magnetic_order": "none"}, "notes_on_the_results": {"notes": ["The plasma frequency is 4.28 eV along b, 3.30 at 8° from a and 3.05 at 8° from the normal to the ab plane, with a root mean square of 3.58. On their own k-mesh, these sums have 0.26 states per eV and atom at the Fermi level.", "The resistivity times λ is 19.0 × 10⁻¹⁶ Ω m² along b, 32.0 at 9° from a and 34.3 at 9° from the normal to the ab plane, with a harmonic mean of 26.5."]}, "run_times": {"this_property": ["r²SCAN single point with band energies, 8 runs (14 atoms, 144 k-points): from 28 s (bands at 74 k-points) to 72 s (bands at 670 k-points) on 16 vCPUs, summing to 6.3 min.", "BoltzTraP2, band interpolation and Boltzmann transport, 4 runs (14 atoms, 8 bands): from 6 s (74 irreducible k-points) to 11 s (1,340 irreducible k-points) on 4 vCPUs (Intel Xeon), summing to 30 s.", "Together these used 1.7 vCPU-hours."]}}